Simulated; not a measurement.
{"formula": "Tl3PuS3", "space_group": "P2_1/m", "property": "Bader charges", "method": {"name": "r²SCAN+rVV10, with Bader's analysis of the density", "program": "our DFT code", "known_error": "In our tests on over 100 crystals, our DFT code's and VASP's mean charges of an element differed by 0.01 e in the median, and by about 0.3 e at most, in perchlorates, where our DFT code's match a calculation with all the electrons."}, "notes": ["Sites are numbered by element in the order of the structure's list, and are given only where an element's atoms differ by 0.05 e or more.", "A Bader charge is not an oxidation state: in a salt it's usually smaller, and in an alloy it also counts how the atoms share the space.", "Our own script averages the atoms' charges, and gives any maximum of the density on a bond between two like atoms of a non-metal or metalloid to those atoms.", "The values leave out spin–orbit coupling.", "The remaining notes are on the crystal's structure and ground state.", "A partly filled 5f shell has several states in r²SCAN, and a calculation can end in one that is up to 0.1 eV per atom above the lowest, with another gap and another ranking of the magnetic orders.", "r²SCAN puts the filled 5f levels of plutonium too high and the empty ones too low, so the real gap may be much wider than r²SCAN's.", "The ground state's two gaps alone don't show whether spin–orbit coupling has inverted the bands.", "With spin–orbit coupling a gap in r²SCAN+rVV10 is usually too narrow, unless the bands are inverted, so it needn't be nearer the real one than the gap without.", "r²SCAN+rVV10 can choose the wrong magnetic order, or give one to a crystal that really has none."], "caution": "The crystal's structure or ground state is in some doubt; see the notes after the results.", "values": {"mean_charges_e": {"Tl": 0.52, "Pu": 1.8, "S": -1.12}, "charges_of_unlike_sites_e": {"Tl1": 0.55, "Tl2": 0.49, "Tl3": 0.53, "S1": -1.12, "S2": -1.19, "S3": -1.05}, "mean_basin_volumes_Å3": {"Tl": 34.0, "Pu": 20.3, "S": 27.3}}, "structure": {"cell": {"a": 8.497, "b": 4.136, "c": 11.75, "beta": 97.42}, "sites": [["Tl", "2e", 0.105, 0.25, 0.3521], ["Tl", "2e", 0.1811, 0.25, 0.8555], ["Tl", "2e", 0.6683, 0.25, 0.884], ["Pu", "2e", 0.6117, 0.25, 0.3825], ["S", "2e", 0.1676, 0.25, 0.6037], ["S", "2e", 0.6117, 0.25, 0.6198], ["S", "2e", 0.577, 0.25, 0.1459]], "relaxed_in": "r²SCAN+rVV10", "starting_structure": "a calculated one from the Alexandria database"}, "ground_state": {"method": "r²SCAN+rVV10", "program": "our DFT code", "energy_above_hull_meV_per_atom": 0, "magnetic_order": "ferromagnetic", "kind_of_order_is_decided_in_this_method": false}, "notes_on_the_results": {"notes": ["The remaining notes are on the crystal's structure and ground state.", "The ground state's moments on plutonium are the spins alone, without the orbital moments that spin–orbit coupling brings. The real moments on plutonium, and their order, may be quite different, or they may vanish.", "The magnetic order is undecided, since the lowest states are too close to rank with confidence.", "The gap depends on the order: in r²SCAN+rVV10 and on the same k-points, another state, with opposed spins and no net moment, has a gap that is 0.23 eV wider."]}, "run_times": {"this_property": ["Our DFT code, r²SCAN+rVV10 single point with Bader charges (14 atoms, 120 k-points, spin-polarised): 3.1 min on 16 vCPUs (Intel Xeon)."]}}